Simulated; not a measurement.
{"material": "amorphous Ta₀.₆Si₀.₄O₂.₃ on In₂AsP", "family": "amorphous insulators on silicon, germanium and other cubic channels", "design": {"channel": "In2AsP", "host": "Ta", "guest": "Si", "share": 0.4, "nitrogen": 0}, "what": "one periodic stack of amorphous Ta₀.₆Si₀.₄O₂.₃ and In₂AsP(001), with two interfaces", "formula": "In48Ta28As20O120P20Si19", "method": "A stack is periodic, with two abrupt interfaces on In₂AsP(001), and has no native oxide, interlayer, hydrogen or fixed charge. Both of the channel's faces end in In. The insulator has just enough extra anions to take the electrons of the faces' cut bonds. The channel is an unstrained, ordered cell of eight atoms, and not a random alloy. The insulator was melted and quenched between the faces by the learned potential PET-MAD, with every mass set to 25 u, under restraints that keep the channel whole, its back bonds free of anions, the anions apart and the film unpolarised. Then r²SCAN relaxed it for up to about eight steps at one k-point, with the channel's inner planes held, and lined up the two sides by the potentials at their atoms. The insulator's edges are medians over 6 cells of the glass alone, which PET-MAD quenched and r²SCAN relaxed. They are from PBE0 with 1/ε∞ of exact exchange, in one snapshot of PET-MAD's zero-point and 300 K vibrations. The channel's edges are HSE06's at r²SCAN's lattice, with the valence edge raised as spin–orbit coupling raises r²SCAN's. The code is our DFT code, but for the channel's lattice and spin–orbit shift and the glass's ε∞, which are VASP's.", "check_against_measurements": {"summary": "This method failed its check, against internal photoemission from one group on 12 channels and photoemission from seven groups on silicon. Between channels, a change in the insulator's conduction edge over the channel's valence edge was 0.68 eV off (root mean square), where 0.5 was allowed and predicting no change gives 0.70. A change of insulator was 0.69 eV off for electrons, against 0.64, and 0.87 for holes, against 0.92. Without silica, both were about twice as far off as predicting no change. Against internal photoemission, the conduction edges of insulators other than silica lay 0.5 eV too low on silicon, on average, and 0.5 eV too high on germanium. Barriers for holes were 0.7 eV too high on average, and Al₂O₃'s and HfO₂'s on silicon 0.9 to 2.3 eV too high. Nine of the alloy channels weren't compared, SiGe among them. The channel's gap, which the barrier for electrons subtracts, is unchecked, as are the density, the permittivity and the bonds.", "properties": {}}, "caveats": ["The potential feels no long-range field, and it sets where the ions near the interface end up, and so the interface's dipole. Melting eight pairs again in r²SCAN moved their mean barriers by up to 0.7 eV, and the standard errors leave that out.", "A stack has a gap if r²SCAN gives it over 0.3 eV at its one k-point. The others are averaged in, and the mean is unsound if they are the majority.", "By our own rule, a cell is partly crystallised if its cations' strongest Bragg peak is over half a perfect crystal's. Glassy ones have 0.15 to 0.4 of it, and some lie between.", "The hybrid's gaps of these glasses can miss those of real films by about 2 eV either way. Silica's is 9.9 eV against a measured 8.9 (Afanas'ev and Stesmans, 2000)."], "this_stack": {"electron_barrier_ev": 2.565, "hole_barrier_ev": 3.068, "r2scan_gap_at_one_k_point_ev": 1.513}, "mean_of_all_stacks": {"electron_barrier_ev": 2.544, "hole_barrier_ev": 3.091, "percent_with_a_gap": 100.0}, "partly_crystallised": false, "strongest_bragg_peak_of_the_cations": 0.192, "mean_atom_of_the_channel_faces": {"bonds_to_insulator_anions": 2.688, "bonds_to_insulator_cations": 0.25, "bonds_along_the_face": 0.0, "share_with_under_four_bonds": 0.0}, "largest_force_left_ev_angstrom": 0.055, "quench_ps": 13.8, "structure_from_learned_potential": {"lattice_angstrom": [[12.012, 0.0, 0.0], [0.0, 12.012, 0.0], [0.0, 0.0, 34.027]], "sites_fractional": [["In", 0.9611, 0.0027, 0.453], ["In", 0.2621, 0.2632, 0.4314], ["In", 0.9928, 0.4859, 0.4379], ["In", 0.2521, 0.7777, 0.4425], ["In", 0.5018, 0.0303, 0.4334], ["In", 0.7487, 0.2775, 0.4486], ["In", 0.5025, 0.4839, 0.435], ["In", 0.7394, 0.7655, 0.4405], ["P", 0.1254, 0.3824, 0.3943], ["As", 0.3693, 0.1291, 0.386], ["P", 0.1084, 0.8874, 0.403], ["As", 0.37, 0.6304, 0.4006], ["P", 0.6389, 0.3787, 0.3923], ["As", 0.8677, 0.1366, 0.4021], ["P", 0.6212, 0.8863, 0.3971], ["As", 0.8767, 0.6359, 0.4], ["In", 0.0026, 0.2461, 0.3538], ["In", 0.2339, 0.9917, 0.3528], ["In", 0.009, 0.7555, 0.3546], ["In", 0.2498, 0.5081, 0.3523], ["In", 0.5131, 0.2567, 0.351], ["In", 0.7511, 0.0077, 0.3538], ["In", 0.5028, 0.7493, 0.3543], ["In", 0.7529, 0.51, 0.3521], ["P", 0.125, 0.125, 0.3089], ["As", 0.375, 0.375, 0.3089], ["P", 0.125, 0.625, 0.3089], ["As", 0.375, 0.875, 0.3089], ["P", 0.625, 0.125, 0.3089], ["As", 0.875, 0.375, 0.3089], ["P", 0.625, 0.625, 0.3089], ["As", 0.875, 0.875, 0.3089], ["In", 0.004, 0.0, 0.2648], ["In", 0.246, 0.25, 0.2648], ["In", 0.004, 0.5, 0.2648], ["In", 0.246, 0.75, 0.2648], ["In", 0.504, 0.0, 0.2648], ["In", 0.746, 0.25, 0.2648], ["In", 0.504, 0.5, 0.2648], ["In", 0.746, 0.75, 0.2648], ["P", 0.125, 0.375, 0.2206], ["As", 0.375, 0.125, 0.2206], ["P", 0.125, 0.875, 0.2206], ["As", 0.375, 0.625, 0.2206], ["P", 0.625, 0.375, 0.2206], ["As", 0.875, 0.125, 0.2206], ["P", 0.625, 0.875, 0.2206], ["As", 0.875, 0.625, 0.2206], ["In", 0.004, 0.25, 0.1765], ["In", 0.246, 0.0, 0.1765], ["In", 0.004, 0.75, 0.1765], ["In", 0.246, 0.5, 0.1765], ["In", 0.504, 0.25, 0.1765], ["In", 0.746, 0.0, 0.1765], ["In", 0.504, 0.75, 0.1765], ["In", 0.746, 0.5, 0.1765], ["P", 0.125, 0.125, 0.1324], ["As", 0.375, 0.375, 0.1324], ["P", 0.125, 0.625, 0.1324], ["As", 0.375, 0.875, 0.1324], ["P", 0.625, 0.125, 0.1324], ["As", 0.875, 0.375, 0.1324], ["P", 0.625, 0.625, 0.1324], ["As", 0.875, 0.875, 0.1324], ["In", 0.0164, 0.9936, 0.0885], ["In", 0.2462, 0.2506, 0.0883], ["In", 0.9995, 0.5123, 0.0853], ["In", 0.2433, 0.7508, 0.0874], ["In", 0.5006, 0.0066, 0.0886], ["In", 0.7404, 0.2531, 0.0914], ["In", 0.5004, 0.505, 0.0871], ["In", 0.76, 0.7335, 0.0885], ["P", 0.1229, 0.3788, 0.0461], ["As", 0.392, 0.1474, 0.0434], ["P", 0.1374, 0.8815, 0.0369], ["As", 0.3707, 0.6339, 0.0432], ["P", 0.6222, 0.3696, 0.0473], ["As", 0.8795, 0.1274, 0.053], ["P", 0.6259, 0.8638, 0.0531], ["As", 0.8861, 0.639, 0.0327], ["In", 0.9908, 0.2535, 0.0061], ["In", 0.2782, 0.0129, 0.9999], ["In", 0.9976, 0.8207, 0.9828], ["In", 0.2623, 0.4765, 0.0016], ["In", 0.4977, 0.2868, 0.989], ["In", 0.7701, 0.9719, 0.0188], ["In", 0.5216, 0.753, 0.0021], ["In", 0.7482, 0.4798, 0.0023], ["O", 0.4797, 0.6002, 0.6876], ["O", 0.3387, 0.7541, 0.8078], ["O", 0.3367, 0.8862, 0.6071], ["Ta", 0.6376, 0.6015, 0.5061], ["O", 0.2588, 0.5062, 0.5073], ["Ta", 0.7453, 0.1976, 0.5509], ["O", 0.9135, 0.782, 0.8601], ["O", 0.3779, 0.512, 0.5725], ["O", 0.1348, 0.131, 0.99], ["Si", 0.3312, 0.7852, 0.8536], ["Ta", 0.6447, 0.6914, 0.6105], ["O", 0.3438, 0.9828, 0.6851], ["O", 0.7366, 0.3809, 0.821], ["Si", 0.1223, 0.2884, 0.5743], ["O", 0.8898, 0.385, 0.4728], ["Si", 0.5632, 0.3472, 0.7266], ["O", 0.0997, 0.8635, 0.8268], ["O", 0.9133, 0.1591, 0.9515], ["O", 0.2387, 0.004, 0.5168], ["O", 0.4786, 0.5419, 0.5029], ["O", 0.7912, 0.1915, 0.5001], ["O", 0.0576, 0.8236, 0.9247], ["O", 0.2836, 0.5494, 0.7192], ["O", 0.1224, 0.2811, 0.8193], ["O", 0.4615, 0.2737, 0.7096], ["O", 0.6136, 0.2847, 0.7642], ["O", 0.1741, 0.1726, 0.4697], ["O", 0.0271, 0.0476, 0.5052], ["O", 0.6142, 0.3693, 0.4846], ["Ta", 0.4846, 0.8934, 0.5824], ["Ta", 0.0221, 0.8925, 0.8779], ["O", 0.3643, 0.9081, 0.4592], ["O", 0.7139, 0.0315, 0.5406], ["O", 0.6198, 0.6046, 0.9874], ["O", 0.59, 0.3489, 0.8807], ["Ta", 0.1968, 0.1853, 0.782], ["Si", 0.9005, 0.8201, 0.6106], ["O", 0.8516, 0.5008, 0.6788], ["O", 0.804, 0.4298, 0.9025], ["O", 0.4719, 0.6933, 0.9443], ["Ta", 0.2528, 0.4789, 0.7684], ["O", 0.4321, 0.0894, 0.4922], ["O", 0.4444, 0.1342, 0.8752], ["Ta", 0.7734, 0.0992, 0.7346], ["O", 0.9885, 0.3112, 0.8785], ["O", 0.2803, 0.1256, 0.8254], ["Ta", 0.9029, 0.4402, 0.5274], ["O", 0.4608, 0.7305, 0.8623], ["O", 0.5267, 0.1627, 0.9441], ["O", 0.6229, 0.4024, 0.9568], ["O", 0.3177, 0.9135, 0.8649], ["O", 0.224, 0.3631, 0.5913], ["O", 0.8727, 0.8719, 0.5666], ["O", 0.8684, 0.1628, 0.5858], ["O", 0.4018, 0.3424, 0.5253], ["Ta", 0.0133, 0.9251, 0.6934], ["O", 0.1976, 0.2289, 0.8893], ["O", 0.4137, 0.3295, 0.4506], ["O", 0.1173, 0.5104, 0.7809], ["Si", 0.9241, 0.2317, 0.6212], ["O", 0.577, 0.2156, 0.5447], ["Ta", 0.532, 0.5265, 0.9481], ["Si", 0.0206, 0.6103, 0.5887], ["O", 0.6536, 0.3906, 0.6931], ["O", 0.6679, 0.563, 0.6414], ["O", 0.6701, 0.222, 0.6108], ["Si", 0.718, 0.5065, 0.6819], ["O", 0.0621, 0.2329, 0.6133], ["O", 0.8898, 0.3627, 0.6226], ["O", 0.2841, 0.0826, 0.9351], ["O", 0.6959, 0.781, 0.8707], ["Si", 0.0661, 0.9286, 0.7869], ["O", 0.3516, 0.5286, 0.8108], ["Ta", 0.822, 0.8571, 0.7613], ["Si", 0.5491, 0.5862, 0.728], ["O", 0.7855, 0.7523, 0.6207], ["O", 0.0902, 0.0563, 0.6835], ["O", 0.4001, 0.5071, 0.9061], ["O", 0.9008, 0.9908, 0.8903], ["O", 0.6137, 0.6224, 0.5634], ["O", 0.309, 0.1215, 0.7451], ["Ta", 0.758, 0.8905, 0.531], ["O", 0.6459, 0.1818, 0.8316], ["O", 0.5784, 0.5534, 0.8297], ["Ta", 0.5088, 0.2577, 0.4921], ["O", 0.0259, 0.5373, 0.6287], ["O", 0.8694, 0.369, 0.9765], ["O", 0.1295, 0.0156, 0.8806], ["Si", 0.9531, 0.4468, 0.6532], ["O", 0.2978, 0.306, 0.9702], ["O", 0.5094, 0.0409, 0.5858], ["Ta", 0.8102, 0.0574, 0.9295], ["O", 0.7759, 0.7515, 0.7985], ["O", 0.9271, 0.9288, 0.7915], ["O", 0.1729, 0.4401, 0.8731], ["Ta", 0.5517, 0.9971, 0.9458], ["Ta", 0.8904, 0.3123, 0.9233], ["O", 0.1303, 0.6068, 0.5606], ["Si", 0.3607, 0.9762, 0.5008], ["Si", 0.1477, 0.1054, 0.5092], ["Si", 0.7989, 0.7265, 0.846], ["O", 0.4439, 0.9459, 0.9814], ["O", 0.829, 0.8985, 0.4793], ["O", 0.1364, 0.855, 0.6622], ["O", 0.6232, 0.6171, 0.4507], ["Si", 0.1536, 0.5923, 0.5133], ["O", 0.7694, 0.2126, 0.9071], ["O", 0.9005, 0.0203, 0.7186], ["O", 0.6801, 0.5939, 0.7167], ["O", 0.1638, 0.1871, 0.5473], ["O", 0.5948, 0.1695, 0.4538], ["O", 0.1042, 0.056, 0.7867], ["O", 0.4368, 0.3293, 0.6097], ["O", 0.0028, 0.7374, 0.6028], ["Si", 0.1169, 0.3169, 0.8642], ["O", 0.4296, 0.458, 0.9842], ["O", 0.8701, 0.9342, 0.9689], ["O", 0.9282, 0.1886, 0.6661], ["O", 0.2521, 0.6983, 0.8785], ["O", 0.6361, 0.8412, 0.5694], ["O", 0.1804, 0.7059, 0.4906], ["O", 0.664, 0.0447, 0.8998], ["O", 0.8015, 0.2012, 0.7768], ["O", 0.5003, 0.9063, 0.9027], ["Ta", 0.2565, 0.5506, 0.8999], ["O", 0.0426, 0.3775, 0.6789], ["Si", 0.3474, 0.5845, 0.6796], ["O", 0.0878, 0.2245, 0.7379], ["Ta", 0.6942, 0.4766, 0.8642], ["O", 0.5203, 0.7765, 0.6248], ["Ta", 0.5246, 0.198, 0.6051], ["O", 0.203, 0.5534, 0.9497], ["O", 0.0882, 0.8814, 0.7426], ["Ta", 0.5755, 0.7666, 0.9074], ["O", 0.4708, 0.1343, 0.6513], ["O", 0.0399, 0.5327, 0.4953], ["O", 0.8906, 0.8049, 0.7174], ["O", 0.4246, 0.8902, 0.5318], ["O", 0.7057, 0.9624, 0.7532], ["O", 0.3131, 0.7115, 0.6683], ["O", 0.3236, 0.4938, 0.6458], ["O", 0.6912, 0.051, 0.972], ["O", 0.7924, 0.3533, 0.5503], ["O", 0.2718, 0.3264, 0.7653], ["Ta", 0.0811, 0.2206, 0.685], ["Ta", 0.2869, 0.8617, 0.6582], ["O", 0.6895, 0.1497, 0.6972], ["O", 0.6836, 0.758, 0.5031], ["O", 0.7958, 0.5935, 0.8502], ["O", 0.2434, 0.2208, 0.6722], ["Si", 0.7012, 0.2661, 0.7998], ["Si", 0.3789, 0.4748, 0.5265], ["O", 0.5138, 0.4645, 0.7448], ["Ta", 0.2816, 0.065, 0.876], ["Ta", 0.3653, 0.1525, 0.6951], ["Si", 0.3385, 0.4228, 0.6057], ["O", 0.774, 0.5399, 0.5084], ["O", 0.0289, 0.3607, 0.5504], ["O", 0.636, 0.8444, 0.9521], ["O", 0.5153, 0.676, 0.7612], ["Ta", 0.4608, 0.6378, 0.8119], ["O", 0.9281, 0.9066, 0.6446], ["O", 0.0614, 0.3098, 0.948], ["O", 0.9161, 0.5653, 0.5632], ["Ta", 0.1915, 0.2181, 0.9486], ["Ta", 0.5868, 0.1912, 0.8837], ["O", 0.6201, 0.5892, 0.903]]}, "structure_after_r2scan": {"lattice_angstrom": [[12.012, 0.0, 0.0], [0.0, 12.012, 0.0], [0.0, 0.0, 34.027]], "sites_fractional": [["In", 0.9565, 0.9809, 0.4533], ["In", 0.2561, 0.2533, 0.435], ["In", 0.9814, 0.4717, 0.4384], ["In", 0.2401, 0.7626, 0.4449], ["In", 0.4997, 0.0234, 0.434], ["In", 0.7553, 0.2533, 0.4461], ["In", 0.4871, 0.4803, 0.4298], ["In", 0.7306, 0.7447, 0.4422], ["P", 0.1232, 0.3745, 0.396], ["As", 0.3647, 0.1237, 0.3878], ["P", 0.1036, 0.8766, 0.4035], ["As", 0.3602, 0.6295, 0.3987], ["P", 0.6364, 0.3696, 0.3941], ["As", 0.8733, 0.12, 0.401], ["P", 0.62, 0.8781, 0.3989], ["As", 0.8718, 0.6255, 0.4004], ["In", 0.001, 0.243, 0.3536], ["In", 0.2303, 0.9871, 0.3536], ["In", 0.0029, 0.7484, 0.3546], ["In", 0.2433, 0.5012, 0.352], ["In", 0.5082, 0.2511, 0.3518], ["In", 0.746, 0.0008, 0.3538], ["In", 0.4999, 0.7479, 0.3542], ["In", 0.7467, 0.5027, 0.3526], ["P", 0.125, 0.125, 0.3089], ["As", 0.375, 0.375, 0.3089], ["P", 0.125, 0.625, 0.3089], ["As", 0.375, 0.875, 0.3089], ["P", 0.625, 0.125, 0.3089], ["As", 0.875, 0.375, 0.3089], ["P", 0.625, 0.625, 0.3089], ["As", 0.875, 0.875, 0.3089], ["In", 0.004, 0.0, 0.2648], ["In", 0.246, 0.25, 0.2648], ["In", 0.004, 0.5, 0.2648], ["In", 0.246, 0.75, 0.2648], ["In", 0.504, 0.0, 0.2648], ["In", 0.746, 0.25, 0.2648], ["In", 0.504, 0.5, 0.2648], ["In", 0.746, 0.75, 0.2648], ["P", 0.125, 0.375, 0.2206], ["As", 0.375, 0.125, 0.2206], ["P", 0.125, 0.875, 0.2206], ["As", 0.375, 0.625, 0.2206], ["P", 0.625, 0.375, 0.2206], ["As", 0.875, 0.125, 0.2206], ["P", 0.625, 0.875, 0.2206], ["As", 0.875, 0.625, 0.2206], ["In", 0.004, 0.25, 0.1765], ["In", 0.246, 0.0, 0.1765], ["In", 0.004, 0.75, 0.1765], ["In", 0.246, 0.5, 0.1765], ["In", 0.504, 0.25, 0.1765], ["In", 0.746, 0.0, 0.1765], ["In", 0.504, 0.75, 0.1765], ["In", 0.746, 0.5, 0.1765], ["P", 0.125, 0.125, 0.1324], ["As", 0.375, 0.375, 0.1324], ["P", 0.125, 0.625, 0.1324], ["As", 0.375, 0.875, 0.1324], ["P", 0.625, 0.125, 0.1324], ["As", 0.875, 0.375, 0.1324], ["P", 0.625, 0.625, 0.1324], ["As", 0.875, 0.875, 0.1324], ["In", 0.0171, 0.9931, 0.0876], ["In", 0.2463, 0.2497, 0.0875], ["In", 0.001, 0.5105, 0.085], ["In", 0.2458, 0.7474, 0.0864], ["In", 0.5004, 0.0062, 0.0882], ["In", 0.7439, 0.2493, 0.0912], ["In", 0.5011, 0.5035, 0.0867], ["In", 0.76, 0.7329, 0.088], ["P", 0.1191, 0.3739, 0.0453], ["As", 0.3923, 0.1453, 0.0422], ["P", 0.1353, 0.8765, 0.0363], ["As", 0.3698, 0.6263, 0.0415], ["P", 0.625, 0.3666, 0.0475], ["As", 0.8768, 0.1217, 0.0512], ["P", 0.6213, 0.8588, 0.0528], ["As", 0.8855, 0.6356, 0.0314], ["In", 0.9869, 0.248, 0.004], ["In", 0.2758, 0.0075, 0.0002], ["In", 0.9926, 0.8103, 0.9824], ["In", 0.2629, 0.465, 0.0], ["In", 0.5092, 0.2778, 0.9893], ["In", 0.7672, 0.964, 0.0181], ["In", 0.5229, 0.744, 0.0007], ["In", 0.7473, 0.4757, 0.0005], ["O", 0.4637, 0.5856, 0.6855], ["O", 0.3283, 0.7415, 0.807], ["O", 0.3294, 0.8709, 0.6052], ["Ta", 0.6287, 0.5573, 0.5037], ["O", 0.2418, 0.4829, 0.5057], ["Ta", 0.7346, 0.1686, 0.5499], ["O", 0.9065, 0.768, 0.8587], ["O", 0.3551, 0.4884, 0.5717], ["O", 0.1295, 0.1217, 0.9897], ["Si", 0.3234, 0.7727, 0.8528], ["Ta", 0.6323, 0.6617, 0.6071], ["O", 0.3306, 0.9622, 0.6847], ["O", 0.7237, 0.3701, 0.816], ["Si", 0.1021, 0.2602, 0.5787], ["O", 0.8879, 0.357, 0.472], ["Si", 0.5447, 0.3311, 0.7255], ["O", 0.1008, 0.8401, 0.8263], ["O", 0.9056, 0.1509, 0.9502], ["O", 0.2375, 0.9913, 0.518], ["O", 0.458, 0.5307, 0.5028], ["O", 0.7823, 0.1645, 0.4992], ["O", 0.0503, 0.8122, 0.9235], ["O", 0.2671, 0.5346, 0.717], ["O", 0.1188, 0.2621, 0.8182], ["O", 0.4469, 0.2581, 0.7059], ["O", 0.5858, 0.2694, 0.7646], ["O", 0.1729, 0.1721, 0.477], ["O", 0.0251, 0.0279, 0.5045], ["O", 0.6043, 0.3802, 0.4912], ["Ta", 0.4769, 0.8691, 0.58], ["Ta", 0.0165, 0.8769, 0.8761], ["O", 0.3518, 0.8937, 0.4581], ["O", 0.7077, 0.0028, 0.5404], ["O", 0.6177, 0.5958, 0.9856], ["O", 0.5874, 0.3369, 0.8784], ["Ta", 0.199, 0.1664, 0.7821], ["Si", 0.8871, 0.7885, 0.611], ["O", 0.8375, 0.4837, 0.6792], ["O", 0.7998, 0.4196, 0.8974], ["O", 0.4681, 0.6794, 0.9434], ["Ta", 0.2423, 0.4623, 0.7664], ["O", 0.4316, 0.0712, 0.4908], ["O", 0.4455, 0.1181, 0.8757], ["Ta", 0.7816, 0.1089, 0.7209], ["O", 0.9833, 0.2968, 0.8767], ["O", 0.285, 0.1181, 0.8259], ["Ta", 0.8928, 0.4137, 0.5271], ["O", 0.4536, 0.719, 0.8607], ["O", 0.5276, 0.1555, 0.9436], ["O", 0.6262, 0.3957, 0.9559], ["O", 0.3142, 0.9012, 0.8643], ["O", 0.2041, 0.3359, 0.595], ["O", 0.8646, 0.84, 0.5668], ["O", 0.8489, 0.135, 0.5893], ["O", 0.3898, 0.324, 0.5245], ["Ta", 0.0013, 0.8956, 0.6932], ["O", 0.1915, 0.2141, 0.8883], ["O", 0.4116, 0.3259, 0.4502], ["O", 0.1072, 0.489, 0.7802], ["Si", 0.8972, 0.2057, 0.6255], ["O", 0.5704, 0.1965, 0.5426], ["Ta", 0.5292, 0.5152, 0.946], ["Si", 0.0088, 0.5794, 0.5897], ["O", 0.6428, 0.3702, 0.6943], ["O", 0.6518, 0.5355, 0.64], ["O", 0.6543, 0.2013, 0.6104], ["Si", 0.7034, 0.4868, 0.6812], ["O", 0.0368, 0.2084, 0.6185], ["O", 0.8656, 0.3368, 0.6259], ["O", 0.2795, 0.0708, 0.9344], ["O", 0.6902, 0.7715, 0.8708], ["Si", 0.0681, 0.9071, 0.7863], ["O", 0.3388, 0.5157, 0.8086], ["Ta", 0.82, 0.8694, 0.7599], ["Si", 0.5329, 0.5708, 0.7257], ["O", 0.7718, 0.7219, 0.6208], ["O", 0.0682, 0.0363, 0.68], ["O", 0.3948, 0.494, 0.9057], ["O", 0.8988, 0.978, 0.8897], ["O", 0.6117, 0.587, 0.5604], ["O", 0.3119, 0.1037, 0.7454], ["Ta", 0.7522, 0.86, 0.5301], ["O", 0.649, 0.1681, 0.8292], ["O", 0.5636, 0.5389, 0.8282], ["Ta", 0.5081, 0.2585, 0.4918], ["O", 0.0155, 0.5026, 0.6291], ["O", 0.8655, 0.3638, 0.9736], ["O", 0.126, 0.0012, 0.8781], ["Si", 0.9358, 0.421, 0.6547], ["O", 0.2856, 0.2992, 0.9697], ["O", 0.5072, 0.0161, 0.5848], ["Ta", 0.8067, 0.0454, 0.9283], ["O", 0.763, 0.7679, 0.7978], ["O", 0.9318, 0.9206, 0.7935], ["O", 0.1683, 0.4247, 0.8719], ["Ta", 0.5464, 0.9898, 0.9444], ["Ta", 0.8833, 0.3032, 0.9209], ["O", 0.1181, 0.5807, 0.5614], ["Si", 0.3561, 0.9609, 0.4995], ["Si", 0.1425, 0.089, 0.5121], ["Si", 0.789, 0.7223, 0.8426], ["O", 0.4414, 0.941, 0.9811], ["O", 0.8263, 0.8769, 0.4794], ["O", 0.1261, 0.8406, 0.6593], ["O", 0.614, 0.5978, 0.4501], ["Si", 0.1393, 0.5704, 0.5137], ["O", 0.7617, 0.2019, 0.906], ["O", 0.9023, 0.9952, 0.7215], ["O", 0.6639, 0.576, 0.715], ["O", 0.1454, 0.155, 0.5542], ["O", 0.5904, 0.1715, 0.4537], ["O", 0.1177, 0.0308, 0.7864], ["O", 0.4203, 0.3054, 0.6075], ["O", 0.9896, 0.7043, 0.6058], ["Si", 0.1121, 0.3021, 0.8628], ["O", 0.4309, 0.4429, 0.9832], ["O", 0.8668, 0.9255, 0.9683], ["O", 0.8929, 0.1646, 0.672], ["O", 0.2461, 0.6857, 0.8782], ["O", 0.628, 0.8123, 0.5682], ["O", 0.1653, 0.6855, 0.4917], ["O", 0.6618, 0.0316, 0.8985], ["O", 0.7862, 0.2043, 0.7659], ["O", 0.494, 0.8957, 0.9023], ["Ta", 0.2511, 0.5365, 0.8988], ["O", 0.0188, 0.3483, 0.6818], ["Si", 0.332, 0.5663, 0.6773], ["O", 0.0814, 0.1969, 0.7387], ["Ta", 0.6874, 0.4665, 0.8597], ["O", 0.5047, 0.744, 0.6201], ["Ta", 0.5108, 0.1747, 0.603], ["O", 0.199, 0.5416, 0.9485], ["O", 0.0851, 0.8589, 0.7417], ["Ta", 0.5681, 0.756, 0.9058], ["O", 0.4554, 0.1118, 0.6491], ["O", 0.0258, 0.5106, 0.4965], ["O", 0.8824, 0.7909, 0.7186], ["O", 0.419, 0.8707, 0.5294], ["O", 0.7138, 0.9807, 0.7493], ["O", 0.296, 0.6913, 0.6645], ["O", 0.3114, 0.4702, 0.6452], ["O", 0.6872, 0.0385, 0.9709], ["O", 0.7822, 0.3244, 0.5493], ["O", 0.2636, 0.31, 0.7628], ["Ta", 0.0708, 0.1942, 0.6862], ["Ta", 0.2765, 0.8436, 0.6557], ["O", 0.6651, 0.129, 0.6919], ["O", 0.6833, 0.7271, 0.5027], ["O", 0.781, 0.588, 0.8434], ["O", 0.2295, 0.1992, 0.673], ["Si", 0.6887, 0.254, 0.7949], ["Si", 0.3625, 0.4569, 0.5252], ["O", 0.494, 0.4496, 0.7422], ["Ta", 0.2768, 0.052, 0.8759], ["Ta", 0.3556, 0.1311, 0.6938], ["Si", 0.3211, 0.3979, 0.6051], ["O", 0.7751, 0.5157, 0.5055], ["O", 0.0141, 0.332, 0.5529], ["O", 0.6282, 0.8322, 0.9513], ["O", 0.501, 0.6618, 0.7587], ["Ta", 0.4483, 0.6249, 0.8097], ["O", 0.913, 0.8767, 0.6449], ["O", 0.0549, 0.2992, 0.9461], ["O", 0.9039, 0.5354, 0.5645], ["Ta", 0.1851, 0.2076, 0.9476], ["Ta", 0.5877, 0.1794, 0.8812], ["O", 0.6158, 0.5752, 0.9006]]}, "definitions": "The barrier for holes is the channel's valence edge less the insulator's, and that for electrons is the insulator's conduction edge less the channel's. By our own rule, the glass's valence edge passes over one filled level for every 20 anions, which in oxides usually puts it 0.2 to 0.7 eV under the highest, and with nitrogen can put it further. Its conduction edge passes over up to as many empty levels that are spread over fewer than ten atoms.", "run_times": ["r²SCAN and HSE06 on the channel's crystal in our DFT code (8 atoms): 118 s on 16 vCPUs (AMD EPYC).", "melt, quench and vibrations of the glass with PET-MAD, 6 runs (99 atoms): 1,942 to 2,043 s each on 4 vCPUs (AMD EPYC).", "r²SCAN relaxation of the glass in our DFT code, 6 runs (99 atoms): 217 to 488 s each on 16 vCPUs (AMD EPYC, Intel Xeon).", "levels of the glass in our DFT code, once with HSE06 and twice with dielectric-dependent PBE0, 6 runs (99 atoms): 219 to 528 s each on 16 vCPUs (AMD EPYC, Intel Xeon).", "melt and quench of the insulator on the channel with PET-MAD, 10 runs (255 atoms): 766 to 1,363 s each on 16 vCPUs (AMD EPYC, Intel Xeon).", "r²SCAN relaxation of the stack in our DFT code, 10 runs (255 atoms): 308 to 618 s each on 16 vCPUs (AMD EPYC, Intel Xeon)."]}